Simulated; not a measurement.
{"formula": "La5SbTe4", "space_group": "I4/mmm", "property": "orbital make-up of the electronic states", "method": {"name": "r²SCAN+rVV10, with Löwdin's projections of the states", "program": "our DFT code", "known_error": "In our tests on 61 crystals, our DFT code and VASP agreed within 0.05 eV on a centre and 1 point on a share nine times in ten, but another choice of orbitals often changes a share by 10 to 60% of itself, and typically moves a centre by 0.1 eV, or by 0.3 for an early metal's d and 0.7 for a metal's p."}, "notes": ["Our DFT code projects the states on free atoms' orbitals, made orthogonal by Löwdin's method, and our own script averages over energy, so counts and shares are approximate.", "A shell's centre is the mean energy of the middle 80% of its filled states, over all its element's atoms, and its marks are the means around their 10% and 90% points. Its count includes its share of the bonds, so a formally empty shell has one too.", "Energies are from the Fermi level, and states are counted down to −12 eV, or −17 for La 5d, Sb 5s, Sb 5p, Te 5s and Te 5p. A shell may have gaps between its marks, so its centre is a mean and needn't be a level. Weight in a distant band can pull a mark far out, and the centre too.", "Densities of states are of both spins, and are converged to about 5%, except beside narrow peaks and in dips. Those at the Fermi level are averaged over about 0.1 eV, so beside a steep edge they take in its tail.", "The rest of the states lies in shells that aren't named, such as most elements' outer s, or in no orbital, as between the atoms. Most metals' empty p shells aren't projected on, so their neighbours' counts and shares take in part of that weight.", "The d shell of La is wide enough to take in part of the neighbours' states, so its weight in the filled states and at the Fermi level can be too high.", "The f shell of La is empty in the free atom, so its count is mixed in from other states, and its weight in the filled states and at the Fermi level depends much on the projection.", "These states are calculated without spin–orbit coupling, which would split Sb 5p and Te 5p."], "structure": {"cell": {"a": 4.575, "c": 32.423}, "sites": [["La", "2a", 0, 0, 0], ["La", "4e", 0, 0, 0.2011], ["La", "4e", 0, 0, 0.4014], ["Sb", "2b", 0, 0, 0.5], ["Te", "4e", 0, 0, 0.1006], ["Te", "4e", 0, 0, 0.3008]], "relaxed_in": "r²SCAN+rVV10", "starting_structure": "a calculated one from the Alexandria database"}, "values": {"filled_shells": {"La 5d": {"electrons_per_atom": 2.2, "centre_eV": null, "lower_mark_eV": null, "upper_mark_eV": -0.3}, "La 4f": {"electrons_per_atom": 0.2, "centre_eV": -1.95, "lower_mark_eV": -4.1, "upper_mark_eV": -0.1}, "Sb 5s": {"electrons_per_atom": 1.5, "centre_eV": -9.3, "lower_mark_eV": -9.6, "upper_mark_eV": -9.0}, "Sb 5p": {"electrons_per_atom": 3.7, "centre_eV": -2.49, "lower_mark_eV": -3.4, "upper_mark_eV": -1.8}, "Te 5s": {"electrons_per_atom": 1.6, "centre_eV": -12.24, "lower_mark_eV": -12.5, "upper_mark_eV": -12.0}, "Te 5p": {"electrons_per_atom": 4.4, "centre_eV": -4.0, "lower_mark_eV": -4.9, "upper_mark_eV": -3.3}}, "states_at_the_fermi_level_per_eV_per_atom": 0.62, "mean_states_per_eV_per_atom_in_ranges_from_the_fermi_level": {"−1.5 to 0 eV": 0.27, "−0.3 to 0 eV": 0.49, "0 to 0.3 eV": 0.69, "0 to 1.5 eV": 2.7}, "shares_at_the_fermi_level_percent": {"La 5d": 71, "La 4f": 17, "Te 5p": 5, "Sb 5p": 1, "the rest": 6}, "states_at_the_fermi_level_per_eV_per_atom_of_its_element": {"La 5d": 0.87, "La 4f": 0.21, "Sb 5s": 0.003, "Sb 5p": 0.088, "Te 5s": 0.004, "Te 5p": 0.073}}, "ground_state": {"method": "r²SCAN+rVV10", "program": "our DFT code", "energy_above_hull_meV_per_atom": 6, "magnetic_order": "none"}, "notes_on_the_results": {"notes": ["Part of La 5d lies far down, among the s bands, which pull its lower mark down to −8.2 eV, and can pull its centre too, which comes out at −2.98 eV, so neither is given as a value.", "Within 1.5 eV of the Fermi level the density of states, per eV and atom and averaged over about 0.1 eV, is highest (11.36) at the upper end of that range. Within 1.5 eV of the Fermi level it is lowest (0.072) at −1.40 eV."]}, "run_times": {"this_property": ["Our DFT code, r²SCAN+rVV10 single point with density of states (10 atoms, 8×8×8 k-mesh, 15×15×15 k-mesh for the density of states): 54 s on 16 vCPUs (AMD EPYC)."]}}